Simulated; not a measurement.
{"formula": "Ba7Cr(BO3)6", "space_group": "P-1", "property": "relaxed structure and formation energy", "method": {"name": "r²SCAN+U (U = 1 eV on Cr)", "program": "dft", "known_error": "On oxides and halides with a U in our tests, it missed measured formation enthalpies by 0.03 eV per atom and volumes by 1% on average. Its competing phases and elements may have used any of our builds. Put on one zero, their energies agreed within 0.13 meV per atom in nine of ten, but about one magnetic run in fifty ended in another state."}, "notes": ["A learned potential took the relaxation's first steps, and DFT finished it. No distortion of lower symmetry was looked for, except any that an order of spins or orbitals brings, so the crystal may be unstable against one.", "The hull is built from a list of measured and predicted phases of these elements, in the same method. Most of those were relaxed by a learned potential and then loosely by DFT, which in a few left the potential's cell as it was.", "The energies of the metals with a U, and of O₂, F₂ and Cl₂, each have a shift that is fitted to measured formation enthalpies.", "A label such as Ba1 counts that element's sites, in the structure's order.", "The crystal's structure is within 0.1 Å of space group R-3.", "The formation energy is relative to bcc Ba, Cr's fitted energy, α-rhombohedral B and O₂'s fitted energy.", "Our list of phases has no other structure of this formula, so none was compared.", "r²SCAN+U can choose the wrong magnetic order, or give one to a crystal that really has none.", "With a U, an order of the d orbitals can distort a crystal far more than it really does."], "caution": "Some of these results are doubtful; see the notes after them.", "values": {"formation_energy_eV_per_atom": -2.988, "energy_above_hull_meV_per_atom": 19, "band_gap_eV": 0.6, "gap_is_direct": false, "least_direct_gap_eV": 0.61, "density_g_per_cm3": 4.86, "volume_Å3_per_atom": 14.58, "magnetic_order": "ferromagnetic", "kind_of_order_is_decided_in_this_method": false, "net_moment_μB_per_formula_unit": 2.0, "dimensions_of_bonding": 3, "is_polar": false, "nearest_neighbours_Å": {"B–O": 1.36, "Cr–O": 1.91, "Ba–O": 2.62}, "neighbours": {"Ba1": "6 O (2 at 2.63 and 4 at 2.64 Å) [BaO₆ octahedron, angles 84 to 96°]", "Ba2, Ba3 and Ba4": "9 O at 2.62 to 3.12 Å", "Cr": "6 O (2 at 1.91, 2 at 1.94 and 2 at 1.99 Å) [CrO₆ octahedron, angles 85 to 95°]", "B1, B2 and B3": "3 O at 1.36 to 1.42 Å", "O1, O3 and O6": "1 B at 1.36 to 1.37 Å and 3 Ba at 2.62 to 2.68 Å", "O2, O4 and O8": "1 B at 1.36 to 1.37 Å and 4 Ba at 2.78 to 3.07 Å", "O5, O7 and O9": "1 B at 1.41 to 1.42 Å, 1 Cr at 1.91 to 1.99 Å (B–O–Cr 142 to 145°) and 3 Ba at 2.74 to 3.12 Å"}, "shortest_distances_of_other_pairs_Å": {"Ba–B": 3.08, "Ba–Cr": 3.58}, "lowest_mixture_of_other_formulas": [{"formula": "Ba3(BO3)2", "space_group": "C2/c", "share_of_atoms": 0.458, "formation_energy_eV_per_atom": -3.107, "structure_is_from": "our own calculations"}, {"formula": "Ba3Cr(BO3)3", "space_group": "R-3", "share_of_atoms": 0.333, "formation_energy_eV_per_atom": -2.969, "structure_is_by_analogy": true}, {"formula": "BaB2O4", "space_group": "P2_1/c", "share_of_atoms": 0.146, "formation_energy_eV_per_atom": -2.987, "structure_is_from": "our own calculations"}, {"formula": "BaCrO4", "space_group": "Pnma", "share_of_atoms": 0.062, "formation_energy_eV_per_atom": -2.51, "structure_is_from": "the Materials Project"}], "energy_above_that_mixture_meV_per_atom": 19}, "structure": {"cell": {"a": 8.132, "b": 8.139, "c": 8.207, "alpha": 106.04, "beta": 105.63, "gamma": 105.66}, "sites": [["Ba", "1a", 0, 0, 0], ["Ba", "2i", 0.1707, 0.6593, 0.2667], ["Ba", "2i", 0.2681, 0.172, 0.6627], ["Ba", "2i", 0.3399, 0.729, 0.8281], ["Cr", "1h", 0.5, 0.5, 0.5], ["B", "2i", 0.0664, 0.314, 0.3851], ["B", "2i", 0.3138, 0.3842, 0.0657], ["B", "2i", 0.3817, 0.067, 0.3129], ["O", "2i", 0.002, 0.3106, 0.2119], ["O", "2i", 0.0432, 0.7774, 0.5426], ["O", "2i", 0.2077, 0.0022, 0.3106], ["O", "2i", 0.218, 0.4535, 0.9551], ["O", "2i", 0.2526, 0.4248, 0.4998], ["O", "2i", 0.3105, 0.2086, 0.0009], ["O", "2i", 0.4255, 0.5005, 0.2481], ["O", "2i", 0.4562, 0.96, 0.2212], ["O", "2i", 0.4928, 0.2533, 0.4274]], "relaxed_in": "r²SCAN+U (U = 1 eV on Cr)", "before_relaxation": {"source": "a guess, made by putting other elements into another crystal's structure, and relaxing or resizing it with learned potentials", "space_group": "R-3", "cell": {"a": 13.092, "c": 9.588}, "sites": [["Ba", "3a", 0, 0, 0], ["Ba", "18f", 0.042, 0.471, 0.2992], ["Cr", "3b", 0, 0, 0.5], ["B", "18f", 0.0574, 0.1898, 0.2565], ["O", "18f", 0.0059, 0.2544, 0.2166], ["O", "18f", 0.0355, 0.1409, 0.3925], ["O", "18f", 0.0409, 0.8658, 0.1729]]}}, "notes_on_the_results": {"notes": ["The crystal's relaxation began in space group R-3 with 32 atoms in the primitive cell, and didn't keep that symmetry.", "Through its 6 O, Ba1 shares corners with 12 Ba (Ba–O–Ba 108 to 134°) and 6 B. Through their 9 O, Ba2 to Ba4 each share faces with 2 Ba and 1 Cr, edges with 5 Ba and 3 B, and corners with 6 Ba and 3 B. Through its 6 O, Cr shares faces with 6 Ba, and corners with 6 B. Through its 3 O, each B shares edges with 3 Ba, and corners with 4 Ba and 1 Cr.", "The BaB₂O₄ in the mixture lies 8 meV per atom below a measured form, which is in space group R3c (COD 2015570).", "The relaxed crystal is itself among the listed phases, one built by analogy with a form of Ba₇SnB₆O₁₈.", "The magnetic order is undecided, since the lowest states are too close to rank with confidence. The spins lie 8.1 Å or more apart and hardly couple, so they would be paramagnetic at all but the lowest temperatures.", "The starting structure's symmetry leaves electrons in a partly filled degenerate level, so strains that split it were tried too, and led to this state.", "Occupations of the d shells' natural orbitals, out of 1 for each spin, with U = 1 eV on Cr: Cr, majority 0.98 × 2, 0.45, 0.38, 0.34 and minority 0.31, 0.29, 0.19, 0.14, 0.11.", "The electrons with a U may settle in several states, and this is the lowest that a search found in this cell. The orbitals with a U have less symmetry than the starting structure, and the atoms were free to follow.", "The band gap is indirect, from a point near k = (0.19, 0.14, −0.14) to a point near k = (0.35, −0.57, 0.41). Both edges of the gap belong to the majority spin. The least direct gap within one spin lies at a point near k = (0.24, 0.21, −0.27). Here k is in the reciprocal axes of the conventional cell.", "In our tests on oxides of tetravalent or pentavalent Cr, so narrow a gap in r²SCAN with a U was typically a quarter of HSE06's. So it may be several times too narrow, though the only one that we could set against measurement was too wide."]}, "run_times": {"relaxation_and_ground_state": ["The learned potential PET-OMat, first guess at the structure, which DFT may not use (32 atoms): 10 s on 4 vCPUs (AMD EPYC).", "r²SCAN+U single point, 38 runs: from 7 s (32 atoms, 54 k-points, light settings) to 2.8 min (64 atoms, 64 k-points, spin-polarised) on 16 vCPUs, summing to 18 min.", "r²SCAN+U search for the lowest filling of the orbitals, 3 runs (32 atoms, spin-polarised, light settings): from 26 s to 4.3 min (both of those: 8 k-points) on 4 vCPUs, summing to 8.3 min.", "r²SCAN+U relaxation, 4 runs (spin-polarised): from 5.8 min (32 atoms, 100 k-points, 13 steps) to 28 min (64 atoms, 24 k-points, 19 steps) on 16 vCPUs (AMD EPYC), summing to 67 min.", "r²SCAN+U single point, 13 runs (spin-polarised): from 15 s (32 atoms, 3×3×3 k-mesh, light settings) to 2.8 min (64 atoms, 32 k-points, light settings) on 16 vCPUs (AMD EPYC), summing to 10 min.", "r²SCAN+U relaxation, 3 runs (32 atoms, spin-polarised): from 57 s (96 k-points, 2 steps) to 2.0 min (48 k-points, 12 steps) on 16 vCPUs (AMD EPYC), summing to 3.9 min.", "r²SCAN+U single point with band energies, 2 runs (32 atoms, 96 k-points, spin-polarised): 49 s (bands at 69 k-points) and 85 s (bands at 199 k-points) on 16 vCPUs (AMD EPYC).", "Together these used 27 vCPU-hours."]}}